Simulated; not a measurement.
{"formula": "C14H12BrNO", "space_group": "P-1", "property": "orbital make-up of the electronic states", "method": {"name": "r²SCAN+rVV10, with Löwdin's projections of the states", "program": "our DFT code", "known_error": "In our tests on 61 crystals, our DFT code and VASP agreed within 0.05 eV on a centre and 1 point on a share nine times in ten, but another choice of orbitals often changes a share by 10 to 60% of itself, and typically moves a centre by 0.1 eV, or by 0.3 for an early metal's d and 0.7 for a metal's p."}, "notes": ["Our DFT code projects the states on free atoms' orbitals, made orthogonal by Löwdin's method, and our own script averages over energy, so counts and shares are approximate.", "A shell's centre is the mean energy of the middle 80% of its filled states, over all its element's atoms, and its marks are the means around their 10% and 90% points. Its count includes its share of the bonds, so a formally empty shell has one too.", "Energies are from the valence-band top, and states are counted down to −12 eV. A shell may have gaps between its marks, so its centre is a mean and needn't be a level. Weight in a distant band can pull a mark far out, and the centre too.", "The shares of the highest filled and the lowest empty state are means over any states that are degenerate with them. Those within 0.3 eV can differ, since a flatter band nearby can outweigh that state.", "The rest of the states lies in shells that aren't named, such as most elements' outer s, or in no orbital, as between the atoms.", "These states are calculated without spin–orbit coupling, which would split Br 4p.", "The remaining notes are on the crystal's structure and ground state.", "In a crystal of molecules, the gap in r²SCAN+rVV10 was typically 35 to 45% narrower than by G₀W₀ in our tests."], "caution": "Some of these results are doubtful; see the notes after them.", "values": {"filled_shells": {"C 2p": {"electrons_per_atom": 2.8, "centre_eV": -5.52, "lower_mark_eV": -10.0, "upper_mark_eV": -1.8}, "H 1s": {"electrons_per_atom": 0.7, "centre_eV": -6.54, "lower_mark_eV": -10.4, "upper_mark_eV": -3.8}, "O 2p": {"electrons_per_atom": 4.6, "centre_eV": -4.37, "lower_mark_eV": -7.8, "upper_mark_eV": -1.6}, "N 2p": {"electrons_per_atom": 3.7, "centre_eV": -5.58, "lower_mark_eV": -10.3, "upper_mark_eV": -0.1}, "Br 4p": {"electrons_per_atom": 5.0, "centre_eV": -3.07, "lower_mark_eV": -6.1, "upper_mark_eV": -1.8}}, "shares_within_0.3_eV_of_the_valence_band_top_percent": {"C 2p": 51, "N 2p": 35, "Br 4p": 8, "H 1s": 4, "the rest": 2}, "shares_within_0.3_eV_of_the_conduction_band_bottom_percent": {"C 2p": 74, "O 2p": 18, "H 1s": 4, "the rest": 4}, "shares_of_the_highest_filled_state_percent": {"C 2p": 47, "N 2p": 38, "Br 4p": 8, "H 1s": 6, "the rest": 1}, "shares_of_the_lowest_empty_state_percent": {"C 2p": 76, "O 2p": 17, "H 1s": 3, "the rest": 4}}, "structure": {"cell": {"a": 5.601, "b": 7.244, "c": 14.146, "alpha": 99.37, "beta": 91.84, "gamma": 95.56}, "sites": [["C", "2i", 0.0021, 0.266, 0.0785], ["C", "2i", 0.0292, 0.7936, 0.3028], ["C", "2i", 0.0302, 0.7164, 0.7493], ["C", "2i", 0.0549, 0.2581, 0.9061], ["C", "2i", 0.0764, 0.8104, 0.4008], ["C", "2i", 0.101, 0.3171, 0.1731], ["C", "2i", 0.0999, 0.2511, 0.5409], ["C", "2i", 0.1963, 0.2848, 0.7379], ["C", "2i", 0.2357, 0.8195, 0.9351], ["C", "2i", 0.2533, 0.3099, 0.8422], ["C", "2i", 0.2636, 0.8032, 0.7647], ["C", "2i", 0.3248, 0.3283, 0.581], ["C", "2i", 0.3664, 0.855, 0.8568], ["C", "2i", 0.3727, 0.3443, 0.6788], ["H", "2i", -0.002, 0.1067, 0.8843], ["H", "2i", 0.0486, 0.3277, 0.3226], ["H", "2i", 0.1015, 0.6681, 0.1083], ["H", "2i", 0.0607, 0.2365, 0.4644], ["H", "2i", 0.169, 0.842, 0.2588], ["H", "2i", 0.2509, 0.8717, 0.4323], ["H", "2i", 0.2827, 0.3858, 0.1841], ["H", "2i", 0.306, 0.3692, 0.0179], ["H", "2i", 0.321, 0.8562, 1.0064], ["H", "2i", 0.4632, 0.375, 0.5359], ["H", "2i", 0.4526, 0.5968, 0.2894], ["H", "2i", 0.4506, 0.0795, 0.132], ["O", "2i", 0.4538, 0.3717, 0.8772], ["N", "2i", 0.139, 0.3009, 0.0042], ["Br", "2i", 0.4435, 0.8462, 0.657]], "relaxed_in": "r²SCAN+rVV10", "starting_structure": "a measured one from the Crystallography Open Database"}, "ground_state": {"method": "r²SCAN+rVV10", "program": "our DFT code", "energy_above_hull_meV_per_atom": 232, "magnetic_order": "none"}, "notes_on_the_results": {"notes": ["What a shell has below the lowest energy that is counted, as in the 2s bands of N, O and F, is left out, so its count can be short. That limit may run through a band here, so the marks and centres of C 2p, H 1s and N 2p may depend on it.", "The remaining notes are on the crystal's structure and ground state.", "Its volume ends 7% smaller than in the measured structure from which it began. The calculation leaves out thermal and zero-point expansion."]}, "run_times": {"this_property": ["Our DFT code, r²SCAN+rVV10 single point with density of states (58 atoms, 60 k-points, 320-point k-mesh for the density of states): 2.9 min on 16 vCPUs (Intel Xeon)."]}}